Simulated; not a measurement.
{"step": "CH3C(O)CHCHCHCHCH* + O* → CH2C(O)CHCHCHCHCH* + OH*", "face": "Mo(110)", "about": "Part of a network of reactions for the thermal atomic layer deposition of Mo on itself. The slab was cut from the crystal at rev-vdW-DF2's lattice (a = 3.149 Å), and is 6.7 Å thick, with its lowest 50% of atoms held. In rev-vdW-DF2's tests of this slab with Cl, CO and an adatom, a finer k-mesh than the energies' moved an energy of adsorption by up to 0.03 eV (1.5%), a wider cell (where the site was the same) by 0.02 eV (0.8%), and more held layers by 0.02 eV (0.9%), where the percentages are of those energies' mean size. ", "method": "Plane-wave PAW DFT in our DFT code. rev-vdW-DF2 made the structures and vibrations, from starts that learned potentials proposed, and r²SCAN+rVV10, optB88-vdW and RPBE are single points on those structures. optB88-vdW is close kin to rev-vdW-DF2, so their agreement shows little, and RPBE has no dispersion, so it binds large fragments too weakly. A star marks what is adsorbed. Each fragment is alone in its cell on a clean face, where a film that grows is crowded and rough. Energies are electronic, with no zero-point energy unless they say so. The slab is Mo64, with its lowest 32 atoms held, in a cell of 1.12 nm² by 25 Å, with a dipole correction. Its k-mesh is 2×2 shifted for structures and 3×3 for energies, which are extrapolated from a Gaussian smearing of 0.2 eV. Each energy had a search for lower electronic states. rev-vdW-DF2's also tested for a magnet, and the other methods have spin only where it found one. Wavenumbers are with the slab held still, so by the reduced mass the stretch of a bond to one of its atoms is too low, by up to about half where that atom is much the lighter. Reactants and products are each at their lowest found, and apart, from runs that aren't among those timed here. Atoms count as bonded within 1.22 times the sum of their covalent radii plus 0.1 Å, and hollows of different stacking aren't told apart.", "search": "The learned potential PET-MAD began 18 scans and 40 guesses with the bonds half made, and refined the lowest, which it also tried at 24 other places. Another learned potential climbed from 32 copies of the lowest tops. DFT tried 4 of the lowest paths, and a lower one may exist. Moves between sites and conformers are taken to be faster than the step. One calculator jumped between all these structures, which is the likely cause of any warning on its trajectory's energy.", "known_errors": ["Against 15 barriers of small molecules on Ru, Rh, Ir and NiAl, derived from measurements (three are those of functionals that match molecular beams, one of them RPBE), the mean absolute error was 0.41 eV (46% of the mean size) in rev-vdW-DF2, 0.50 (55%) in r²SCAN+rVV10, 0.35 (39%) in optB88-vdW and 0.16 (18%) in RPBE. On average rev-vdW-DF2 put the 7 from the gas 0.56 eV (77%) too low, the 5 splittings on the surface 0.29 eV (31%) too low and the 3 recombinations 0.28 eV (22%) too high. In rev-vdW-DF2, 29 differences between them of over 0.2 eV (0.87 on average) were 58% off, and 86% had the right sign. So rev-vdW-DF2 missed our pass mark (0.2 eV and 25%, with differences under 50% off and 85% right in sign). RPBE met it. Trends between faces are barely tested. No measured case had a halogen, a precursor or a large ligand, or was on Mo or a silicide.", "A random 162 steps were searched again on PET-MAD alone, about three times as hard and from another seed. In rev-vdW-DF2 its top was over 0.1 eV lower (about 14% of a typical barrier) in 24, and that much higher in 11. Only 10 of the lower ones were converged saddles that lead to the products, and those were at most 0.5 eV lower.", "As a test of the program alone, VASP made r²SCAN+rVV10 single points on the same structures for 1099 steps of smaller fragments without spin. Its barriers differed from our DFT code's by a mean 0.004 eV (0.6% of their mean size), and by at most 0.03."], "outcome": "The top is a saddle that was converged on DFT's forces, with a negative curvature along its mode. DFT relaxations from its two sides gave the structures before and after it. Those could stop at 0.05 eV/Å, so either may be a shelf and no true minimum.", "top_above_the_reactants_eV": {"rev-vdW-DF2": 1.38, "r²SCAN+rVV10": 1.4, "optB88-vdW": 1.41, "RPBE": 1.48, "range": "0.10 eV, 7% of their mean size (0.03 eV without RPBE)"}, "reaction_energy_eV": {"rev-vdW-DF2": 0.53, "r²SCAN+rVV10": 0.48, "optB88-vdW": 0.53, "RPBE": 0.67, "range": "0.19 eV, 34% of their mean size (0.05 eV without RPBE)", "signs": "agree"}, "rates": {"about": "By transition-state theory, at kT/h over the highest in free energy of the top and the two sides, with no tunnelling, diffusion or count of equivalent paths. Where two fragments meet, a constant is per site, and is to be multiplied by both coverages. The adsorbate's atoms vibrate harmonically on a rigid slab, with imaginary modes and those under 50 cm⁻¹ raised to that, which understates the entropy of what is loosely bound.", "°C": [200, 300, 400], "forward": {"rev-vdW-DF2_zero_point_change_to_the_top_eV": -0.11, "rev-vdW-DF2_prefactor_over_the_top_at_300_°C_per_s": "2.3e+12", "log10_rate_constant_per_s": {"rev-vdW-DF2": [-1.1, 1.2, 2.9], "r²SCAN+rVV10": [-1.4, 1.0, 2.7], "optB88-vdW": [-1.5, 0.9, 2.6], "RPBE": [-2.3, 0.3, 2.1], "range": [1.2, 0.9, 0.8], "range_without_RPBE": [0.4, 0.3, 0.3]}}, "backward": {"rev-vdW-DF2_zero_point_change_to_the_top_eV": -0.14, "rev-vdW-DF2_prefactor_over_the_top_at_300_°C_per_s": "2.6e+12", "log10_rate_constant_per_s": {"rev-vdW-DF2": [4.9, 6.2, 7.1], "r²SCAN+rVV10": [4.1, 5.5, 6.5], "optB88-vdW": [4.5, 5.9, 6.8], "RPBE": [5.3, 6.5, 7.4], "range": [1.2, 1.0, 0.9], "range_without_RPBE": [0.8, 0.7, 0.6]}}}, "in_rev-vdW-DF2": {"apart": {"CH3C(O)CHCHCHCHCH*": "C to 3 Mo (×2); C to 1 Mo (×3); H to 1 Mo (×2); C to 2 Mo; O to 2 Mo", "O*": "O to 3 Mo", "CH2C(O)CHCHCHCHCH*": "C to 3 Mo; H to 1 Mo; C to 1 Mo (×3); C to 2 Mo (×3); O to 2 Mo", "OH*": "O to 3 Mo"}, "along_the_path": {"before": {"eV_against_the_top_on_the_structures_mesh": -1.15, "parting_C12–H13_Å": 1.1, "forming_H13–O17_Å": 2.53, "bonded": "C to 3 Mo (×2); C to 1 Mo (×3); H to 1 Mo (×2); C to 2 Mo; O to 2 Mo; O to 3 Mo"}, "top": {"eV_against_the_top_on_the_structures_mesh": 0.0, "parting_C12–H13_Å": 1.59, "forming_H13–O17_Å": 1.11, "bonded": "C to 3 Mo (×2); C to 1 Mo (×3); H to 1 Mo (×2); C to 2 Mo; O to 2 Mo; O to 3 Mo"}, "after": {"eV_against_the_top_on_the_structures_mesh": -0.05, "parting_C12–H13_Å": 2.15, "forming_H13–O17_Å": 1.0, "bonded": "C to 3 Mo (×2); C to 1 Mo (×2); H to 1 Mo (×2); C to 2 Mo; O to 2 Mo; O to 3 Mo"}}, "at_the_top": {"bonds_to_the_slab_Å": {"C1–Mo(s)": [2.17, 2.31, 2.33], "C3–Mo(s)": [2.22], "C5–Mo(s)": [2.38, 2.44, 2.65], "H6–Mo(s)": [2.02], "C7–Mo(s)": [2.25], "C9–Mo(s)": [2.36, 2.43], "H10–Mo(s)": [2.07], "C11–Mo(s)": [2.61], "O16–Mo(s)": [2.14, 2.28], "O17–Mo(s)": [2.09, 2.17, 2.2]}, "own_bonds_Å": {"C1–C3": 1.45, "C3–C5": 1.45, "C5–H6": 1.16, "C5–C7": 1.46, "C7–C9": 1.45, "C9–H10": 1.15, "C9–C11": 1.48, "C11–C12": 1.39, "C11–O16": 1.35}, "bader_charge_e": -2.84, "bader_charges_e": {"C1": -0.61, "C3": -0.15, "C5": -0.28, "C7": -0.17, "C9": -0.29, "C11": 0.51, "C12": -0.15, "O16": -1.15, "O17": -1.17}, "work_function_eV": {"clean": 4.84, "with_it": 4.24}, "d_band_centre_of_the_bonded_atoms_when_clean_eV": -0.21, "largest_move_of_a_slab_atom_Å": 0.14, "wavenumbers_cm-1": "605i 141 171 193 254 269 281 301 321 341 377 398 416 424 441 489 513 558 576 578 616 648 678 713 767 860 916 960 967 975 1018 1081 1087 1125 1140 1160 1167 1228 1251 1293 1322 1365 1406 1577 2322 2435 2656 3020 3041 3053 3137", "structure_Å": "C1 0.00 0.00 1.61; H2 0.90 -0.49 2.09; C3 -1.21 -0.50 2.23; H4 -1.17 -1.32 2.96; C5 -2.49 0.10 1.90; H6 -2.47 1.25 1.98; C7 -3.77 -0.50 2.28; H8 -3.77 -1.34 2.98; C9 -4.99 0.21 1.96; H10 -4.91 1.35 2.02; C11 -6.31 -0.22 2.47; C12 -6.55 -1.20 3.43; H13 -6.92 -2.32 2.37; H14 -5.72 -1.54 4.05; H15 -7.55 -1.22 3.88; O16 -7.38 0.32 1.84; O17 -7.18 -2.74 1.38; Mo(s) -1.41 -1.00 0.07; Mo(s) 1.26 -1.05 -0.03; Mo(s) 0.38 1.52 0.11; Mo(s) -2.38 1.62 0.00; Mo(s) -4.12 -0.96 0.10; Mo(s) -5.09 1.60 -0.03; Mo(s) -6.91 -1.01 0.05; Mo(s) -7.83 1.54 0.13; Mo(s) -8.71 -3.56 0.08; Mo(s) -5.87 -3.63 0.02"}}, "run_times": ["a search for a fragment's poses with the learned potential PET-MAD (80 atoms): 446 s on 16 vCPUs (AMD EPYC).", "a search for a step's saddles with the learned potential PET-MAD (81 atoms): 617 s on 16 vCPUs (Intel Xeon).", "rev-vdW-DF2 search for a saddle and its ends in our DFT code, with the learned potential PET-MAD choosing the steps, 2 runs (81 atoms): 1,338 to 3,110 s each on 16 vCPUs (Intel Xeon).", "rev-vdW-DF2 relaxation of a slab in our DFT code (64 atoms): 29 s on 16 vCPUs (AMD EPYC).", "rev-vdW-DF2 single point on a slab in our DFT code, with a search for lower electronic states, 3 runs (64 to 81 atoms): 20 to 2,311 s each on 16 vCPUs (AMD EPYC, Intel Xeon).", "r²SCAN+rVV10 single point on a slab in our DFT code, with a search for lower electronic states, 2 runs (64 to 81 atoms): 166 s each on 16 vCPUs (AMD EPYC).", "optB88-vdW single point on a slab in our DFT code, with a search for lower electronic states, 2 runs (64 to 81 atoms): 41 to 70 s each on 16 vCPUs (AMD EPYC).", "RPBE single point on a slab in our DFT code, with a search for lower electronic states, 2 runs (64 to 81 atoms): 45 to 58 s each on 16 vCPUs (AMD EPYC, Intel Xeon).", "searches for saddles and their ends with a learned potential, and not DFT (81 atoms): 19 s on one shared H100.", "rev-vdW-DF2 force constants of an adsorbate by finite differences in our DFT code, 3 runs (81 atoms): 387 to 1,965 s each on 16 vCPUs (AMD EPYC, Intel Xeon)."]}